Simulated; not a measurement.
{"formula": "HgCd3Te4", "space_group": "P-4m2", "property": "shifts of the vibrations at Γ with pressure", "method": {"name": "harmonic modes at Γ, from force constants by displacements in r²SCAN+rVV10, in cells with 2% less and more volume, with the shape and atoms relaxed", "program": "The DFT code, with our own scripts for the modes and their slopes", "known_error": "In our tests on 14 insulators without moments, half of 62 measured slopes, all under 10 cm⁻¹ per GPa, were met within 0.4, and nine in ten within 1.1."}, "notes": ["A Grüneisen parameter is −d ln ν/d ln V, and a slope is that times the frequency over the bulk modulus, both at zero pressure and 0 K.", "Under 50 cm⁻¹ neither a Grüneisen parameter nor a slope counts as a value, since a small error in the forces can change them much.", "In our tests, two codes' Grüneisen parameters differed by up to 0.15 for lines above 170 cm⁻¹, and mostly by up to 0.4 for those from 90 to 150, and none under 90 was compared. For a line near 90 cm⁻¹ that pressure softens fast, they were −5.9 and −4.4.", "Polar modes are taken at their transverse frequencies.", "The values leave out spin–orbit coupling.", "The remaining notes are on the crystal's structure and ground state.", "The ground state's two gaps alone don't show whether spin–orbit coupling has inverted the bands.", "Without spin–orbit coupling, a narrow gap in r²SCAN+rVV10 of a compound of Sb, Te, Hg or Tl can be too wide as well as too narrow.", "With spin–orbit coupling a gap in r²SCAN+rVV10 is usually too narrow, unless the bands are inverted, so it needn't be nearer the real one than the gap without."], "values": {"highest_mode_slope_cm-1_per_GPa": 4.7, "highest_mode_gruneisen_parameter": 1.3, "least_gruneisen_parameter_of_modes_from_50_cm-1": 1.3, "modes": [{"frequency_cm-1": 21, "symmetry": "E", "allowed_in": "Raman and infrared", "gruneisen_parameter": null, "slope_cm-1_per_GPa": null, "kinetic_energy_and_motion": "Hg 54%, Te 28%, Cd 18%"}, {"frequency_cm-1": 31, "symmetry": "E", "allowed_in": "Raman and infrared", "gruneisen_parameter": null, "slope_cm-1_per_GPa": null, "kinetic_energy_and_motion": "Cd 56%, Te 43%"}, {"frequency_cm-1": 32, "symmetry": "E", "allowed_in": "Raman and infrared", "gruneisen_parameter": null, "slope_cm-1_per_GPa": null, "kinetic_energy_and_motion": "Cd 57%, Te 43%"}, {"frequency_cm-1": 66, "symmetry": "B2", "allowed_in": "Raman and infrared", "gruneisen_parameter": 1.4, "slope_cm-1_per_GPa": 2.2, "kinetic_energy_and_motion": "Hg 43%, Te 37%, Cd 20%"}, {"frequency_cm-1": 75, "symmetry": "A1", "allowed_in": "Raman", "gruneisen_parameter": 1.5, "slope_cm-1_per_GPa": 2.6, "kinetic_energy_and_motion": "Te 52%, Cd 48%"}, {"frequency_cm-1": 113, "symmetry": "B2", "allowed_in": "Raman and infrared", "gruneisen_parameter": 1.5, "slope_cm-1_per_GPa": 3.8, "kinetic_energy_and_motion": "Cd 38%, Hg 33%, Te 29%; stretches Hg–Te"}, {"frequency_cm-1": 120, "symmetry": "E", "allowed_in": "Raman and infrared", "gruneisen_parameter": 2.1, "slope_cm-1_per_GPa": 6.0, "kinetic_energy_and_motion": "Te 70%, Hg 25%; stretches Hg–Te"}, {"frequency_cm-1": 130, "symmetry": "A1", "allowed_in": "Raman", "gruneisen_parameter": 1.5, "slope_cm-1_per_GPa": 4.5, "kinetic_energy_and_motion": "Te 100%"}, {"frequency_cm-1": 136, "symmetry": "B2", "allowed_in": "Raman and infrared", "gruneisen_parameter": 1.7, "slope_cm-1_per_GPa": 5.3, "kinetic_energy_and_motion": "Cd 63%, Te 36%; stretches Cd–Te"}, {"frequency_cm-1": 142, "symmetry": "E", "allowed_in": "Raman and infrared", "gruneisen_parameter": 1.9, "slope_cm-1_per_GPa": 6.3, "kinetic_energy_and_motion": "Te 51%, Cd 48%; stretches Cd–Te"}, {"frequency_cm-1": 145, "symmetry": "E", "allowed_in": "Raman and infrared", "gruneisen_parameter": 2.0, "slope_cm-1_per_GPa": 6.7, "kinetic_energy_and_motion": "Te 56%, Cd 44%; stretches Cd–Te"}, {"frequency_cm-1": 148, "symmetry": "E", "allowed_in": "Raman and infrared", "gruneisen_parameter": 2.0, "slope_cm-1_per_GPa": 7.0, "kinetic_energy_and_motion": "Te 60%, Cd 40%; stretches Cd–Te"}, {"frequency_cm-1": 151, "symmetry": "B2", "allowed_in": "Raman and infrared", "gruneisen_parameter": 1.4, "slope_cm-1_per_GPa": 4.8, "kinetic_energy_and_motion": "Te 50%, Cd 46%; stretches Cd–Te"}, {"frequency_cm-1": 157, "symmetry": "A1", "allowed_in": "Raman", "gruneisen_parameter": 1.3, "slope_cm-1_per_GPa": 4.7, "kinetic_energy_and_motion": "Cd 52%, Te 48%; stretches Cd–Te"}], "bulk_modulus_GPa": 43, "percent_change_of_axes_for_1_percent_of_volume": {"a": 0.33, "c": 0.33}}, "structure": {"cell": {"a": 4.611, "c": 13.03}, "sites": [["Hg", "1a", 0, 0, 0], ["Cd", "1d", 0, 0, 0.5], ["Cd", "2f", 0.5, 0.5, 0.2501], ["Te", "2g", 0, 0.5, 0.1256], ["Te", "2g", 0, 0.5, 0.625]], "relaxed_in": "r²SCAN+rVV10", "starting_structure": "a calculated one from the Alexandria database"}, "ground_state": {"method": "r²SCAN+rVV10", "program": "dft", "energy_above_hull_meV_per_atom": 3, "magnetic_order": "none"}, "notes_on_the_results": {"notes": ["A separate calculation of its harmonic spectrum, by frozen waves, found no imaginary mode at its own wavevectors."]}, "run_times": {"this_property": ["r²SCAN+rVV10 relaxation in a fixed cell, 5 runs (8 atoms, 128 k-points): from 9 s (1 step) to 13 s (3 steps) on 16 vCPUs (AMD EPYC), summing to 53 s.", "r²SCAN+rVV10 finite-difference Γ-point phonons with their ground state, 4 runs (8 atoms): from 62 s (128 k-points) to 4.2 min (588 k-points) on 16 vCPUs (AMD EPYC), summing to 13 min.", "Together these used 3.6 vCPU-hours."]}}